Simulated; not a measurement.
{"formula": "Ta2MoSi6", "space_group": "C222", "property": "relaxed structure and formation energy", "method": {"name": "r²SCAN", "program": "dft", "known_error": "On alloys and other crystals with few anions or none in our tests, it missed measured formation enthalpies by 0.05 eV per atom and volumes by 1.5% on average. Its competing phases and elements may have used any of our builds. Put on one zero, their energies agreed within 0.13 meV per atom in nine of ten, but about one magnetic run in fifty ended in another state."}, "notes": ["A learned potential took the relaxation's first steps, and DFT finished it. No distortion of lower symmetry was looked for, except any that an order of spins or orbitals brings, so the crystal may be unstable against one.", "The values with spin–orbit coupling rest on a further run, with no atom moved. All the others leave it out.", "The hull is built from a list of measured and predicted phases of these elements, in the same method. Most of those were relaxed by a learned potential and then loosely by DFT, which in a few left the potential's cell as it was.", "In our tests the cohesive energies of 22 transition metals missed by 0.4 eV per atom on average, and a compound carries its elements' errors in proportion.", "The states at the Fermi level are averaged over about 0.1 eV.", "A label such as Si1 counts that element's sites, in the structure's order.", "The formation energy is relative to bcc Ta, bcc Mo and diamond Si.", "Our list of phases has no other structure of this formula, so none was compared."], "structure": {"cell": {"a": 4.702, "b": 8.243, "c": 6.525}, "sites": [["Ta", "4k", 0.25, 0.25, 0.6646], ["Mo", "2a", 0, 0, 0], ["Si", "4g", 0, 0.34, 0], ["Si", "8l", 0.2407, 0.4222, 0.3312]], "relaxed_in": "r²SCAN", "before_relaxation": {"source": "a calculated one, made by putting other elements into a structure from the Materials Project or the Crystallography Open Database and relaxing it with the learned potential PET-OMat", "space_group": "C222", "cell": {"a": 4.73, "b": 8.29, "c": 6.563}, "sites": [["Ta", "4k", 0.25, 0.25, 0.6644], ["Mo", "2a", 0, 0, 0], ["Si", "4g", 0, 0.3382, 0], ["Si", "8l", 0.2408, 0.4219, 0.3304]]}}, "values": {"formation_energy_eV_per_atom": -0.437, "energy_above_hull_meV_per_atom": 27, "cohesive_energy_eV_per_atom": 5.94, "band_gap_eV": 0.0, "states_at_fermi_level_per_eV_per_atom": 0.26, "unenhanced_sommerfeld_coefficient_mJ_per_K2_per_mol_of_atoms": 0.62, "density_g_per_cm3": 8.23, "volume_Å3_per_atom": 14.05, "magnetic_order": "none", "formation_energy_with_spin_orbit_eV_per_atom": -0.434, "band_gap_with_spin_orbit_eV": 0.0, "states_at_fermi_level_with_spin_orbit_per_eV_per_atom": 0.26, "dimensions_of_bonding": 3, "is_polar": false, "nearest_neighbours_Å": {"Si–Si": 2.53, "Mo–Si": 2.56, "Ta–Si": 2.59}, "neighbours": {"Ta": "10 Si at 2.59 to 2.78 Å, 2 Ta at 3.18 Å and 2 Mo at 3.23 Å", "Mo": "10 Si (4 at 2.56, 4 at 2.70 and 2 at 2.80 Å) and 4 Ta at 3.23 Å", "Si1": "5 Si (2 at 2.53, 1 at 2.64 and 2 at 2.78 Å), 2 Ta at 2.59 Å and 3 Mo (2 at 2.70 and 1 at 2.80 Å)", "Si2": "5 Si at 2.53 to 2.84 Å, 1 Mo at 2.56 Å and 4 Ta at 2.60 to 2.78 Å"}, "lowest_mixture_of_other_formulas": [{"formula": "TaSi2", "space_group": "P6_422", "share_of_atoms": 0.667, "formation_energy_eV_per_atom": -0.46, "structure_is_from": "the Materials Project"}, {"formula": "MoSi2", "space_group": "I4/mmm", "share_of_atoms": 0.333, "formation_energy_eV_per_atom": -0.471, "structure_is_from": "the Materials Project"}], "energy_above_that_mixture_meV_per_atom": 27}, "notes_on_the_results": {"notes": ["The relaxed crystal is itself among the listed phases, one from Alexandria.", "No lower state came from starting with parallel or opposed spins.", "Its electrons could fill whole bands, but these overlap the next by at least 0.76 eV."]}, "run_times": {"relaxation_and_ground_state": ["The learned potential PET-MAD, first guess at the structure, which DFT may not use (9 atoms): 11 s on 4 vCPUs (Intel Xeon).", "r²SCAN single point, 8 runs (9 atoms): from 7 s (240 k-points, light settings) to 17 s (756 k-points) on 4 vCPUs (AMD EPYC), summing to 99 s.", "r²SCAN single point, 4 runs (18 atoms, spin-polarised, light settings): from 11 s (120 k-points) to 17 s (150 k-points) on 16 vCPUs (AMD EPYC), summing to 57 s.", "r²SCAN relaxation (9 atoms, 320 k-points, 6 steps): 9 s on 16 vCPUs (AMD EPYC).", "r²SCAN single point with band energies, 2 runs (9 atoms, 400 k-points): 9 s (bands at 301 k-points) and 16 s (bands at 907 k-points) on 16 vCPUs (AMD EPYC).", "r²SCAN single point with band energies, 2 runs (9 atoms, 400 k-points, bands at 20 k-points): 15 s each on 4 vCPUs (AMD EPYC).", "r²SCAN single point with density of states (9 atoms, 180 k-points, 1,440-point k-mesh for the density of states): 10 s on 16 vCPUs (AMD EPYC).", "r²SCAN+SOC single point with density of states (9 atoms, 180 k-points, 1,440-point k-mesh for the density of states): 27 s on 16 vCPUs (AMD EPYC).", "Together these used 43 vCPU-minutes."]}}